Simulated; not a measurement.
{"fragment": "F", "formula": "F", "face": "NiSi₂(111)", "about": "Part of a network of reactions for the thermal atomic layer deposition of NiSi2 on itself. The slab was cut from the crystal at rev-vdW-DF2's lattice (a = 5.437 Å), and is 10.9 Å thick, with its lowest 50% of atoms held and Si outermost. In rev-vdW-DF2 it had the lowest surface energy of 18 endings of 9 low-index faces that aren't polar, each in its smallest cell, at chemical potentials midway between those of the film's equilibria with its two neighbouring solids. In rev-vdW-DF2's tests of this slab with Cl, CO and an adatom, a finer k-mesh than the energies' moved an energy of adsorption by up to 0.02 eV (2.5%), a wider cell (where the site was the same) by 0.009 eV (1.1%), and more held layers by 0.01 eV (1.2%), where the percentages are of those energies' mean size.", "method": "Plane-wave PAW DFT. rev-vdW-DF2 made the structures and vibrations, from starts that learned potentials proposed, and r²SCAN+rVV10, optB88-vdW and RPBE are single points on those structures. optB88-vdW is close kin to rev-vdW-DF2, so their agreement shows little, and RPBE has no dispersion, so it binds large fragments too weakly. A star marks what is adsorbed. Each fragment is alone in its cell on a clean face, where a film that grows is crowded and rough. Energies are electronic, with no zero-point energy unless they say so. The slab is Ni36Si72, with its lowest 54 atoms held, in a cell of 1.15 nm² by 25 Å, with a dipole correction. Its k-mesh is 2×2 shifted for structures and 3×3 shifted for energies, which are extrapolated from a Gaussian smearing of 0.2 eV. Each energy had a search for lower electronic states. rev-vdW-DF2's also tested for a magnet, and the other methods have spin only where it found one. Free molecules and solids were relaxed in rev-vdW-DF2 too, in cells and meshes of their own, and each method has one cutoff for them and the slab. Atoms count as bonded within 1.22 times the sum of their covalent radii plus 0.1 Å, and hollows of different stacking aren't told apart. Wavenumbers are with the slab held still, so by the reduced mass the stretch of a bond to one of its atoms is too low, by up to about half where that atom is much the lighter.", "search": "The learned potential PET-MAD relaxed 32 starts, which were made by docking it at random sites. Another learned potential relaxed 48 more starts. DFT relaxed 1 of the proposed structures.", "known_errors": ["Against 9 binding energies of H, O and small molecules on Ru, Rh and Ir, derived from measurements, the mean absolute error was 0.33 eV (29% of the mean size) in rev-vdW-DF2, 0.49 (43%) in r²SCAN+rVV10, 0.33 (29%) in optB88-vdW and 0.29 (25%) in RPBE. In rev-vdW-DF2, all of them were too strong. RPBE's error is mostly that of NH₃ and two alkanes, which it binds too weakly or not at all. In rev-vdW-DF2, 7 differences between them of over 0.2 eV (0.61 on average) were 25% off, and 100% had the right sign. So rev-vdW-DF2 missed our pass mark (0.2 eV and 25%, with differences under 50% off and 85% right in sign). Trends between faces are barely tested. No measured case had a halogen, a precursor or a large ligand, or was on Mo or a compound.", "A random 75 early fragments were searched again, about three times as hard and from another seed. In rev-vdW-DF2 that found a state over 0.1 eV lower (3% of a mean formation energy) in 6 of them, by at most 0.8 eV. The larger ones among them had had about 50 to 65 starts on PET-MAD, where later ones have 112."], "adsorption_energy_eV": {"reaction": "F(g) → F*", "unpaired_electrons_in_the_gas": 1, "rev-vdW-DF2": -5.41, "r²SCAN+rVV10": -5.35, "optB88-vdW": -5.4, "RPBE": -5.01, "range": "0.40 eV, 8% of their mean size (0.06 eV without RPBE)", "signs": "agree"}, "formation_energy_eV": {"reaction": "HF(g) → F* + 0.5 H2(g)", "rev-vdW-DF2": -1.52, "r²SCAN+rVV10": -1.67, "optB88-vdW": -1.61, "RPBE": -1.33, "range": "0.34 eV, 22% of their mean size (0.15 eV without RPBE)", "signs": "agree"}, "desorption": {"about": "Whole, by detailed balance with an ideal gas, assuming that every collision sticks with no barrier, on 15 sites a nm². It may react sooner. The adsorbate's atoms vibrate harmonically on a rigid slab, with imaginary modes and those under 50 cm⁻¹ raised to that, which understates the entropy of what is loosely bound.", "°C": [200, 300, 400], "rev-vdW-DF2_zero_point_change_on_adsorbing_eV": 0.05, "free_energy_of_adsorption_at_10_Pa_eV": {"rev-vdW-DF2": [-4.4, -4.19, -3.98], "r²SCAN+rVV10": [-4.33, -4.12, -3.92], "optB88-vdW": [-4.39, -4.18, -3.97], "RPBE": [-4.0, -3.79, -3.58]}, "log10_rate_constant_per_s": {"rev-vdW-DF2": [-42.6, -32.6, -25.6], "r²SCAN+rVV10": [-41.9, -32.0, -25.1], "optB88-vdW": [-42.5, -32.5, -25.6], "RPBE": [-38.3, -29.1, -22.6], "range": [4.3, 3.5, 3.0], "range_without_RPBE": [0.7, 0.6, 0.5]}}, "in_rev-vdW-DF2": {"bonded": "F to 1 Si", "bonds_to_the_slab_Å": {"F1–Si(s)": [1.62]}, "bader_charge_e": -0.86, "work_function_eV": {"clean": 4.74, "with_it": 4.98}, "largest_move_of_a_slab_atom_Å": 0.05, "wavenumbers_cm-1": "122 123 614", "structure_Å": "F1 0.00 0.00 1.67; Si(s) 0.01 -0.01 0.05"}, "run_times": ["a search for a fragment's poses with the learned potential PET-MAD (109 atoms): 81 s on 16 vCPUs (Intel Xeon).", "relaxations with a learned potential, and not DFT (109 atoms): 5 s on one shared H100.", "rev-vdW-DF2 relaxation of a slab, 2 runs (108 to 109 atoms): 33 to 96 s each on 16 vCPUs (AMD EPYC, Intel Xeon).", "rev-vdW-DF2 single point on a slab, with a search for lower electronic states, 3 runs (108 to 109 atoms): 17 to 292 s each on 16 vCPUs (AMD EPYC).", "r²SCAN+rVV10 single point on a slab, with a search for lower electronic states, 2 runs (108 to 109 atoms): 141 to 185 s each on 16 vCPUs (AMD EPYC, Intel Xeon).", "optB88-vdW single point on a slab, with a search for lower electronic states, 2 runs (108 to 109 atoms): 29 to 44 s each on 16 vCPUs (AMD EPYC).", "RPBE single point on a slab, with a search for lower electronic states, 2 runs (108 to 109 atoms): 36 to 49 s each on 16 vCPUs (AMD EPYC).", "rev-vdW-DF2 force constants of an adsorbate by finite differences in the DFT code (109 atoms): 109 s on 16 vCPUs (Intel Xeon)."]}